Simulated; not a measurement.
{"formula": "Cs3NaNp3S8", "space_group": "R-3m", "property": "Mössbauer parameters", "of": {"nucleus": "237Np"}, "method": {"name": "r²SCAN+rVV10", "program": "dft", "known_error": "In our tests its isomer shifts missed 6 measured ones by 6 mm/s on average, of a range of 92."}, "notes": ["The parameters are for atoms at rest. They are calculated with harder PAW data than usual. Velocities are for the γ ray of 59.54 keV. The coupling is eQVzz, for the ground level's tabulated quadrupole moment Q of +3886 mb (Stone, IAEA, INDC(NDS)-0833, 2021).", "The isomer shift is against NpAl₂, from the density at the nucleus by a straight line that is fitted to the measured shifts of 6 sites. So few sites, of which only one is in a metal, make the known error itself unsure. The one of Np(VI) was missed by 16 mm/s when it was left out of the fit. We haven't compared this nucleus's calculated couplings with measured ones.", "Spin–orbit coupling is left out, which can move the gradients at and beside Np. In our tests it moved some heavy elements' by next to nothing, and Bi's in Bi₂Se₃ by over half.", "The gradients are those of the magnetic state, whose order, uneven filling of the orbitals or slight distortion can give a site a gradient or an asymmetry that the structure's symmetry forbids.", "The remaining notes are on the crystal's structure and ground state.", "A partly filled 5f shell has several states in r²SCAN, and a calculation can end in one that is up to 0.1 eV per atom above the lowest, with another gap and another ranking of the magnetic orders.", "The ground state's moments on neptunium are the spins alone, without the orbital moments that spin–orbit coupling brings. The real moments on neptunium, and their order, may be quite different, or they may vanish.", "r²SCAN puts the filled 5f levels of neptunium too high and the empty ones too low, so the real gap may be much wider than r²SCAN's.", "With spin–orbit coupling a gap in r²SCAN+rVV10 is usually too narrow, so it needn't be nearer the real one than the gap without.", "r²SCAN+rVV10 can choose the wrong magnetic order, or give one to a crystal that really has none."], "structure": {"cell": {"a": 8.138, "c": 23.971}, "sites": [["Cs", "9d", 0.5, 0, 0.5], ["Na", "3a", 0, 0, 0], ["Np", "9e", 0.5, 0, 0], ["S", "6c", 0, 0, 0.2717], ["S", "18h", 0.1554, 0.8446, 0.6072]], "relaxed_in": "r²SCAN+rVV10", "starting_structure": "a calculated one from the Alexandria database"}, "values": {"sites": {"Np": {"isomer_shift_mm_per_s": -3, "quadrupole_coupling_mm_per_s": null}}}, "ground_state": {"method": "r²SCAN+rVV10", "program": "dft", "energy_above_hull_meV_per_atom": 32, "magnetic_order": "ferrimagnetic"}, "notes_on_the_results": {"notes": ["At Np the calculation gives a quadrupole coupling eQVzz of +37.13 to +45.79 mm/s, from Vzz = +19.0 to +23.4 and η = 0.39 to 0.68, with Vzz in 10²¹ V/m².", "No quadrupole coupling is given as a value, since the f shell may be partly filled, and this calculation can't be relied on for which of its orbitals are filled.", "No hyperfine field is given, since at Np it usually comes mostly from the 5f electrons' orbital moment, which needs spin–orbit coupling."]}, "run_times": {"this_property": ["r²SCAN+rVV10 single point with electric field gradients (15 atoms, 108 k-points, spin-polarised, 800 eV cutoff): 9.2 min on 16 vCPUs (Intel Xeon)."]}}